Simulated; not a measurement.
{"formula": "C13H9MnNO5", "space_group": "Imma", "property": "phonon spectrum", "method": {"name": "harmonic phonons by finite displacements in r²SCAN+rVV10", "program": "Our DFT code for the forces and phonopy 4.13 for the interpolation, with our own scripts for the force constants and sums", "known_error": "In our tests of r²SCAN, 11 of 136 crystals with a measured structure had an imaginary mode, and in 7 crystals whose lowest mode was at 20i to 73i cm⁻¹, VASP's lay within 9 cm⁻¹ of it."}, "notes": ["The force constants are from frozen waves at 5 distinct wavevectors, on a superlattice that is at least 14 Å across.", "The LO–TO splitting is from Born charges and ε∞ found by perturbation theory in our DFT code with PBEsol+U, on the crystal as relaxed in PBEsol+U, with a U of 3.9 eV on Mn, so the longitudinal modes and the highest frequency are less sure than the rest.", "The zone's boundary is listed only where a wave doubles the cell.", "The dispersion's lines are in the reciprocal axes of the conventional cell, and run from Γ up to the wave that doubles the primitive cell. A point with * is interpolated, which is least sure for the lowest branches, and can make a real mode imaginary. At ζ = 0 the longitudinal modes have their shift for that direction. Only the lowest and the highest modes are listed, and … stands for the rest.", "A negative frequency is an imaginary one.", "Wavevectors q are in the reciprocal axes of the conventional cell. After ≡ comes the shortest equivalent one.", "The remaining notes are on the crystal's structure and ground state.", "Without a U, the gap in r²SCAN+rVV10 of a compound with moments on an open d shell can be several times too narrow.", "r²SCAN+rVV10 can choose the wrong magnetic order, or give one to a crystal that really has none."], "caution": "Some of these results are doubtful; see the notes after them.", "values": {"has_imaginary_modes": true, "most_imaginary_frequency_cm-1": -48, "most_imaginary_at": "Γ", "highest_frequency_cm-1": 3267, "optical_frequencies_at_gamma_cm-1": [-48, -5, 36, 52, 58, 68, 69, 74, 76, 86, 87, 87, 92, 99, 101, 103, 117, 120, 122, 127, 138, 143, 144, 165, 170, 170, 175, 182, 204, 211, 243, 246, 247, 249, 265, 267, 268, 299, 318, 353, 375, 382, 394, 407, 414, 415, 421, 457, 460, 462, 463, 521, 522, 524, 531, 545, 548, 566, 570, 573, 584, 645, 646, 653, 654, 668, 672, 695, 697, 702, 708, 739, 744, 765, 771, 812, 816, 820, 822, 822, 825, 853, 853, 854, 855, 861, 866, 894, 894, 904, 907, 965, 965, 989, 991, 993, 995, 1003, 1004, 1032, 1032, 1041, 1046, 1069, 1069, 1095, 1096, 1105, 1106, 1143, 1143, 1160, 1161, 1179, 1181, 1188, 1190, 1191, 1195, 1244, 1255, 1291, 1292, 1322, 1327, 1358, 1359, 1369, 1370, 1381, 1386, 1398, 1412, 1412, 1414, 1496, 1499, 1510, 1510, 1513, 1513, 1540, 1576, 1581, 1588, 1593, 1595, 1610, 1632, 1632, 1639, 1643, 1648, 3177, 3177, 3179, 3179, 3183, 3184, 3185, 3185, 3192, 3192, 3193, 3193, 3220, 3220, 3266, 3266, 3267, 3267], "frequencies_at_zone_boundary_cm-1": {"q = (0, 1/2, 1/2)": [-42, -24, 19, 34, 36, 52, 59, 63, 70, 72, 74, 77, 79, 83, 87, 103, 103, 107, 114, 116, 117, 118, 127, 140, 148, 152, 163, 168, 182, 185, 197, 199, 200, 210, 217, 243, 248, 260, 260, 278, 310, 323, 369, 372, 395, 396, 408, 409, 419, 421, 458, 460, 463, 464, 518, 525, 526, 528, 538, 547, 570, 575, 577, 579, 645, 645, 653, 654, 668, 672, 696, 696, 704, 705, 743, 745, 766, 770, 814, 818, 818, 819, 824, 824, 853, 854, 855, 856, 863, 863, 894, 894, 905, 907, 964, 966, 990, 990, 994, 995, 1003, 1004, 1032, 1033, 1042, 1046, 1069, 1069, 1096, 1096, 1105, 1106, 1143, 1143, 1160, 1161, 1180, 1181, 1190, 1191, 1193, 1193, 1251, 1254, 1291, 1292, 1322, 1327, 1358, 1359, 1370, 1370, 1384, 1388, 1406, 1408, 1413, 1413, 1498, 1501, 1510, 1511, 1513, 1513, 1546, 1559, 1583, 1594, 1595, 1595, 1617, 1632, 1632, 1634, 1645, 1646, 3177, 3177, 3179, 3179, 3184, 3184, 3185, 3185, 3192, 3192, 3193, 3193, 3220, 3221, 3266, 3266, 3267, 3267], "q = (0, 0, 1) ≡ (0, 1, 0)": [-35, -31, 29, 36, 38, 47, 50, 59, 71, 72, 77, 80, 84, 85, 90, 94, 96, 102, 103, 120, 125, 133, 149, 153, 154, 156, 164, 172, 182, 185, 189, 198, 199, 205, 217, 224, 227, 244, 255, 269, 321, 326, 372, 394, 395, 395, 406, 412, 416, 423, 457, 462, 463, 464, 519, 521, 523, 528, 533, 553, 570, 573, 578, 579, 644, 646, 653, 653, 669, 671, 695, 697, 704, 706, 738, 747, 765, 771, 814, 815, 817, 823, 823, 825, 849, 853, 855, 860, 863, 866, 894, 894, 904, 908, 963, 966, 989, 991, 994, 995, 1003, 1004, 1033, 1033, 1041, 1046, 1069, 1069, 1095, 1096, 1105, 1106, 1143, 1143, 1160, 1161, 1179, 1183, 1190, 1190, 1192, 1192, 1244, 1255, 1291, 1292, 1322, 1327, 1358, 1359, 1369, 1371, 1376, 1403, 1412, 1412, 1414, 1415, 1496, 1499, 1510, 1511, 1512, 1513, 1556, 1556, 1565, 1593, 1595, 1615, 1619, 1624, 1632, 1633, 1643, 1647, 3177, 3177, 3179, 3179, 3183, 3184, 3185, 3185, 3192, 3192, 3193, 3193, 3220, 3220, 3266, 3266, 3267, 3267], "q = (1/2, 0, 1/2)": [8, 32, 35, 38, 53, 62, 64, 65, 66, 69, 76, 77, 79, 82, 88, 94, 98, 108, 115, 118, 122, 123, 126, 127, 160, 167, 170, 172, 179, 179, 193, 196, 198, 222, 227, 228, 251, 252, 256, 266, 309, 325, 373, 380, 387, 397, 412, 414, 417, 418, 457, 459, 462, 462, 521, 522, 523, 531, 538, 549, 572, 572, 573, 582, 646, 648, 653, 655, 669, 670, 695, 697, 701, 706, 737, 741, 769, 769, 813, 816, 821, 821, 824, 827, 854, 854, 859, 860, 862, 865, 889, 892, 906, 909, 964, 965, 988, 989, 996, 996, 1004, 1004, 1028, 1028, 1043, 1043, 1069, 1069, 1099, 1101, 1106, 1108, 1138, 1139, 1160, 1160, 1174, 1175, 1190, 1191, 1191, 1191, 1249, 1249, 1294, 1295, 1324, 1325, 1358, 1359, 1370, 1370, 1379, 1386, 1402, 1405, 1416, 1416, 1498, 1498, 1510, 1510, 1511, 1511, 1555, 1575, 1577, 1594, 1594, 1615, 1616, 1630, 1630, 1636, 1645, 1645, 3177, 3177, 3178, 3178, 3184, 3184, 3185, 3185, 3191, 3192, 3193, 3193, 3220, 3220, 3266, 3266, 3267, 3267], "q = (1/2, 1/2, 0)": [19, 19, 38, 38, 48, 48, 64, 64, 72, 72, 80, 80, 80, 80, 88, 88, 98, 98, 111, 111, 125, 125, 137, 137, 165, 165, 167, 167, 177, 177, 194, 194, 211, 211, 228, 228, 254, 254, 258, 258, 318, 318, 378, 378, 391, 391, 413, 413, 418, 418, 457, 457, 462, 462, 522, 522, 526, 526, 543, 543, 572, 572, 578, 578, 647, 647, 654, 654, 670, 670, 696, 696, 703, 703, 738, 738, 769, 769, 816, 816, 819, 819, 826, 826, 853, 853, 859, 859, 864, 864, 891, 891, 907, 907, 965, 965, 989, 989, 996, 996, 1004, 1004, 1028, 1028, 1043, 1043, 1069, 1069, 1100, 1100, 1106, 1106, 1139, 1139, 1160, 1160, 1175, 1175, 1190, 1190, 1191, 1191, 1249, 1249, 1295, 1295, 1324, 1324, 1359, 1359, 1370, 1370, 1383, 1383, 1404, 1404, 1416, 1416, 1497, 1497, 1510, 1510, 1511, 1511, 1561, 1561, 1594, 1594, 1598, 1598, 1629, 1629, 1633, 1633, 1645, 1645, 3177, 3177, 3178, 3178, 3184, 3184, 3185, 3185, 3192, 3192, 3193, 3193, 3220, 3220, 3266, 3266, 3267, 3267]}, "dispersion_cm-1": {"(ζ, 0, 0)": {"ζ = 0": [-48, -5, 0, 0, 0, 39, 52, 58, 68, 69, 74, 76, 86, 87, 87, 92, 99, "…", 3220, 3220, 3266, 3266, 3267, 3267], "ζ = 1/2*": [-15, 34, 38, 38, 46, 48, 59, 65, 71, 73, 74, 79, 80, 81, 85, 94, "…", 3220, 3266, 3266, 3267, 3267], "ζ = 1": [-35, -31, 29, 36, 38, 47, 50, 59, 71, 72, 77, 80, 84, 85, 90, "…", 3220, 3266, 3266, 3267, 3267]}, "(0, ζ, 0)": {"ζ = 0": [-48, -5, 0, 0, 0, 36, 52, 58, 68, 69, 74, 76, 86, 87, 87, 92, 99, "…", 3220, 3220, 3266, 3266, 3267, 3267], "ζ = 1/2*": [-40, -27, 7, 11, 37, 51, 57, 65, 68, 70, 77, 78, 85, 88, 89, "…", 3220, 3220, 3266, 3266, 3267, 3267], "ζ = 1": [-35, -31, 29, 36, 38, 47, 50, 59, 71, 72, 77, 80, 84, 85, 90, "…", 3220, 3266, 3266, 3267, 3267]}, "(0, 0, ζ)": {"ζ = 0": [-48, -5, 0, 0, 0, 36, 52, 58, 68, 69, 74, 76, 86, 87, 87, 92, 99, "…", 3220, 3221, 3266, 3266, 3267, 3267], "ζ = 1/2*": [-44, -23, 21, 32, 37, 53, 58, 58, 72, 73, 74, 77, 80, 82, 88, "…", 3221, 3266, 3266, 3267, 3267], "ζ = 1": [-35, -31, 29, 36, 38, 47, 50, 59, 71, 72, 77, 80, 84, 85, 90, "…", 3220, 3266, 3266, 3267, 3267]}}, "density_of_states": {"bin_width_cm-1": 200, "percent_of_modes": [17, 8, 10, 8, 13, 13, 7, 9, 4, 0, 0, 0, 0, 0, 0, 7, 3], "percent_imaginary": 0.7}, "mean_frequency_cm-1": null, "zero_point_energy_meV_per_atom": null, "vibrational_entropy_J_per_K_mol_atoms": null, "isochoric_heat_capacity_J_per_K_mol_atoms": null}, "structure": {"cell": {"a": 7.184, "b": 19.56, "c": 9.202}, "sites": [["N", "4e", 0, 0.25, 0.5176], ["H", "4e", 0, 0.25, 0.9331], ["H", "8h", 0, 0.1455, 0.5191], ["H", "8h", 0, 0.14, 0.7937], ["H", "16j", 0.2033, 0.0605, 0.455], ["Mn", "4c", 0.25, 0.25, 0.25], ["C", "4e", 0, 0.25, 0.8157], ["C", "8h", 0, 0.0678, 0.0483], ["C", "8h", 0, 0.1413, 0.0957], ["C", "8h", 0, 0.1897, 0.5889], ["C", "8h", 0, 0.1889, 0.7385], ["C", "16j", 0.1677, 0.0335, 0.0242], ["O", "4e", 0, 0.25, 0.3736], ["O", "16j", 0.156, 0.1699, 0.1118]], "relaxed_in": "r²SCAN+rVV10", "starting_structure": "a measured one from the Crystallography Open Database"}, "ground_state": {"method": "r²SCAN+rVV10", "program": "our DFT code", "energy_above_hull_meV_per_atom": 252, "magnetic_order": "antiferromagnetic"}, "notes_on_the_results": {"notes": ["There are imaginary modes at 3 of the 5 wavevectors that were calculated. The lowest calculated mode is 48i cm⁻¹ at Γ. It has 74% of its kinetic energy on C and 22% on H. H moves furthest. So the crystal would distort at 0 K, unless zero-point motion prevents it. Heat can make such a structure stable, which harmonic phonons can't show.", "The optical frequencies at Γ are without the shift of the longitudinal modes, which takes none above the highest.", "The sums over the modes don't count as values, since they need every mode to be real. With every imaginary mode, which is 0.7% of all, taken as a real one of the same size, the sums over the zone give a mean frequency of 1022 cm⁻¹, a zero-point energy of 190.0 meV per atom, and at 298 K an entropy of 11.7 and a heat capacity of 10.1 J/(K·mol of atoms). The lowest gap in the spectrum runs from 288 to 299 cm⁻¹.", "The forces are those of its calculated antiferromagnetic order at 0 K."]}, "run_times": {"this_property": ["Our DFT code, r²SCAN+rVV10 single point, 229 runs (spin-polarised): from 56 s (58 atoms, 64 k-points) to 2.2 min (116 atoms, 32 k-points) on 16 vCPUs, summing to 6.0 h.", "Our DFT code, PBEsol+U single point, 2 runs (58 atoms, spin-polarised): 13 s (16 k-points) and 28 s (72 k-points) on 16 vCPUs (AMD EPYC).", "Our DFT code, PBEsol+U relaxation (58 atoms, 16 k-points, spin-polarised, 9 steps): 29 s on 16 vCPUs (AMD EPYC).", "Our DFT code, PBEsol+U single point with band energies, 2 runs (58 atoms, 72 k-points, spin-polarised): 46 s (bands at 50 k-points) and 54 s (bands at 36 k-points) on 16 vCPUs (AMD EPYC).", "Our DFT code, PBEsol+U DFPT permittivity and Born charges with their ground state (58 atoms, 24 k-points, further k-points of its own for the field's response, spin-polarised): 1.9 min on 16 vCPUs (AMD EPYC).", "phonopy, phonon spectrum and thermal properties from given force constants (58 atoms): 42 s on 4 vCPUs (AMD EPYC).", "phonopy, phonon density of states from given force constants (58 atoms): 18 s on 4 vCPUs (AMD EPYC).", "phonopy, phonon dispersion from given force constants (58 atoms): 3 s on 4 vCPUs (AMD EPYC).", "Together these used 97 vCPU-hours."]}}